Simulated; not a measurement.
{"formula": "Na3Fe(SO4)3", "space_group": "R-3", "property": "electric field gradients and quadrupole couplings", "method": {"name": "r²SCAN+U (U = 2.5 eV on Fe)", "program": "dft", "known_error": "In our tests on 74 crystals, none a known magnet or with a U, 83 quadrupole couplings lay typically 10% from the measured ones, but small ones can be far off, and in four salts with nearly degenerate d orbitals Fe's Mössbauer splittings were mostly 1.6 to 3 times too large."}, "notes": ["The gradients are for atoms at rest. Vzz is the tensor's principal value of largest size. A coupling is the size of eQVzz/h, for the isotope's tabulated quadrupole moment Q (Stone, IAEA, INDC(NDS)-0833, 2021). A site's number counts its element's sites in the structure's order.", "The gradients are those of the magnetic state, whose order, uneven filling of the orbitals or slight distortion can give a site a gradient or an asymmetry that the structure's symmetry forbids. Where it makes a site's atoms differ, the largest is given. An NQR line leaves out the hyperfine field of that order, which would split it.", "The remaining notes are on the crystal's structure and ground state.", "In our tests on oxides, the gap in r²SCAN with a U missed measured ones by 0.5 eV on average, and was about as often too wide as too narrow.", "r²SCAN+U can choose the wrong magnetic order, or give one to a crystal that really has none."], "caution": "Some of these results are doubtful; see the notes after them.", "values": {"sites": {"Na": {"Vzz_1e21_V_per_m2": 0.75, "asymmetry": 0.39, "Vzz_axis": "at 89° to its shortest bond (to O)", "isotope": "23Na", "quadrupole_coupling_size_MHz": 1.89, "highest_NQR_line_MHz": 0.967}, "Fe1": {"Vzz_1e21_V_per_m2": -0.118, "asymmetry": 0.0}, "Fe2": {"Vzz_1e21_V_per_m2": -0.82, "asymmetry": 0.0}, "S": {"Vzz_1e21_V_per_m2": -3.03, "asymmetry": 0.95, "isotope": "33S", "quadrupole_coupling_size_MHz": 5.09, "highest_NQR_line_MHz": 2.9}, "O1": {"Vzz_1e21_V_per_m2": 14.4, "asymmetry": 0.13, "isotope": "17O", "quadrupole_coupling_size_MHz": 8.92, "highest_NQR_line_MHz": 2.67}, "O2": {"Vzz_1e21_V_per_m2": 13.2, "asymmetry": 0.04, "isotope": "17O", "quadrupole_coupling_size_MHz": 8.15, "highest_NQR_line_MHz": 2.44}, "O3": {"Vzz_1e21_V_per_m2": 13.8, "asymmetry": 0.19, "isotope": "17O", "quadrupole_coupling_size_MHz": 8.56, "highest_NQR_line_MHz": 2.55}, "O4": {"Vzz_1e21_V_per_m2": 13.0, "asymmetry": 0.16, "isotope": "17O", "quadrupole_coupling_size_MHz": 8.07, "highest_NQR_line_MHz": 2.41}}}, "structure": {"cell": {"a": 13.364, "c": 9.15}, "sites": [["Na", "18f", 0.0274, 0.4423, 0.3268], ["Fe", "3a", 0, 0, 0], ["Fe", "3b", 0, 0, 0.5], ["S", "18f", 0.0227, 0.187, 0.2403], ["O", "18f", -0.0149, 0.1185, 0.3805], ["O", "18f", 0.0293, 0.7389, 0.7588], ["O", "18f", 0.0359, 0.8966, 0.8823], ["O", "18f", 0.0855, 0.5661, 0.8902]], "relaxed_in": "r²SCAN+U (U = 2.5 eV on Fe)", "starting_structure": "a calculated one from the Materials Project"}, "ground_state": {"method": "r²SCAN+U", "program": "dft", "energy_above_hull_meV_per_atom": 0, "magnetic_order": "ferrimagnetic"}, "notes_on_the_results": {"notes": ["Where the asymmetry is near 1, Vzz's sign and axis say little.", "The remaining notes are on the crystal's structure and ground state.", "Its opposed Fe moments are equal, as in an antiferromagnet, and it counts as ferrimagnetic only because no symmetry relates their sites."]}, "run_times": {"this_property": ["r²SCAN+U single point with electric field gradients (38 atoms, 128 k-points, spin-polarised): 55 s on 16 vCPUs (AMD EPYC)."]}}